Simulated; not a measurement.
{"series": "CoCp(CO)2* → Co(CO)2* + (Cp)* (Cp is cyclopentadienyl, C5H5) on CoSi(100)", "what_changes": "the layer that covers the face", "about": "These values are gathered from the members' own records, and the series may have further members that aren't given here. A pair of members is compared in the methods that have both. The methods disagree on it if two put it in opposite orders, each by more than any stated margin, and it's otherwise too close to tell if one is within that margin. Signs are counted likewise. A percentage is null where the mean size is within the margin. Agreement between methods doesn't show that they're right.", "quantities": [{"quantity": "the top above the free molecule, in eV", "methods_and_checks": ["Plane-wave PAW DFT. rev-vdW-DF2 made the structures and vibrations, from starts that learned potentials proposed, and r²SCAN+rVV10, optB88-vdW and RPBE are single points on those structures. optB88-vdW is close kin to rev-vdW-DF2, so their agreement shows little. RPBE has no dispersion, so it binds large fragments too weakly, to the slab and to each other. A star marks what is adsorbed. Energies are electronic, with no zero-point energy unless they say so. PET-MAD ran with D3 dispersion. A covered cell keeps its whole layer, and no barrier to getting through that is counted. Against 15 barriers of small molecules on Ru, Rh, Ir and NiAl, derived from measurements (three are those of functionals that match molecular beams, one of them RPBE), the mean absolute error was 0.41 eV (46% of the mean size) in rev-vdW-DF2, 0.50 (55%) in r²SCAN+rVV10, 0.35 (39%) in optB88-vdW and 0.16 (18%) in RPBE. On average rev-vdW-DF2 put the 7 from the gas 0.56 eV (77%) too low, the 5 splittings on the surface 0.29 eV (31%) too low and the 3 recombinations 0.28 eV (22%) too high. In rev-vdW-DF2, 29 differences between them of over 0.2 eV (0.87 on average) were 58% off, and 86% had the right sign. So rev-vdW-DF2 missed our pass mark (0.2 eV and 25%, with differences under 50% off and 85% right in sign). RPBE met it. Trends between faces are barely tested. No measured case had a halogen, a precursor or a large ligand, or was on Mo or a silicide. That check is of clean faces. Among spectators only two values were checked, water's binding among O on Ru and CO's barrier to burning among O on Rh (with 0.44 of a layer, against the measured 0.5), and the mean absolute error was 0.18 eV (20% of the mean size) in rev-vdW-DF2, 0.33 (37%) in r²SCAN+rVV10, 0.18 (21%) in optB88-vdW and 0.27 (30%) in RPBE. These are too few for a pass."], "members": [{"member": "(Cp)*, 3 in the cell, or 1.9 a nm² (Cp is cyclopentadienyl, C5H5)", "note": "Its own record lists doubts.", "rev-vdW-DF2": -1.26, "r²SCAN+rVV10": -1.41, "optB88-vdW": -1.35, "RPBE": 0.84}, {"member": "N(CH3)2*, 4 in the cell, or 2.6 a nm²", "note": "On the lowest proposed path DFT found no saddle, and its products relaxed straight back to the reactants. The path may rise further, so the barrier is a lower bound for it.", "rev-vdW-DF2": -1.78, "r²SCAN+rVV10": -1.95, "optB88-vdW": -1.9, "RPBE": 0.46}, {"member": "CH3*, 8 in the cell, or 5.1 a nm²", "rev-vdW-DF2": -0.53, "r²SCAN+rVV10": -0.38, "optB88-vdW": -0.75, "RPBE": 1.46}, {"member": "I*, 8 in the cell, or 5.1 a nm²", "rev-vdW-DF2": 0.83, "r²SCAN+rVV10": 0.96, "optB88-vdW": 0.82, "RPBE": 3.5}, {"member": "Cl*, 10 in the cell, or 6.4 a nm²", "note": "Its own record lists doubts. ", "rev-vdW-DF2": 0.25, "r²SCAN+rVV10": 0.31, "optB88-vdW": 0.05, "RPBE": 2.66}, {"member": "Si*, 22 in the cell, or 14.1 a nm²", "note": "The reactants are still whole on both sides of this saddle, so it only changes how they're bound. Its own record lists doubts.", "r²SCAN+rVV10": -0.77, "optB88-vdW": -0.89, "RPBE": 0.55}, {"member": "H*, 24 in the cell, or 15.4 a nm²", "note": "On the lowest proposed path DFT couldn't converge this step's saddle, so the barrier is only an estimate, which may be too high or too low. Its own record lists doubts.", "optB88-vdW": 0.63, "RPBE": 2.01}, {"member": "Co*, 32 in the cell, or 20.5 a nm²", "note": "On the lowest proposed path DFT found no saddle, and its start relaxed straight to the products. Its own record lists doubts.", "optB88-vdW": -3.36}]}]}